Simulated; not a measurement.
{"formula": "FePd3", "space_group": "Pm-3m", "property": "thermal expansion", "method": {"name": "the quasi-harmonic approximation to first order (Grüneisen's relation), by finite displacements in r²SCAN", "program": "The DFT code for the forces and stresses, with our own scripts for the phonons and their sums", "known_error": "In our test of r²SCAN on 24 metals, mostly elements, the mean coefficient near 300 K was typically 10% from the measured one, and nine in ten were within 27%."}, "notes": ["The phonons are frozen waves at 3 special wavevectors, in supercells of up to 16 atoms, with the crystal pulled and pushed by up to 0.8%.", "The modes and the stiffness are kept as at 0 K, so above 300 K a real crystal's coefficient usually rises further than these do.", "The full quasi-harmonic approximation, which lets the crystal soften as it swells, is no surer than the first order. Here the full approximation takes each frequency as a straight line in the strain. In our test on seven cubic crystals, a fifth to a third of its rise over the first-order value came from that simplification.", "In our test, a finer set of wavevectors typically moved the Grüneisen parameter of a group of modes by under 0.1, but by up to 0.4, and its mean frequency by up to 6%.", "The listed modes are at the volume of 0 K, and their Grüneisen parameters are for pressure from all sides. A single mode's is less sure than a group's, above all at a low frequency.", "Left out are defects, melting and other changes of phase, and any anharmonicity beyond the modes' shift with strain.", "The spins are held in their order of 0 K at every temperature, so the change of volume as that order is lost, as in Invar, is left out too, as is their heat capacity.", "In our test of r²SCAN on magnetic metals, the mean coefficient was 1% too high for Fe, 18% too high for Co, 19% too low for Ni (against values from memory), and 2.4 times the measured one for Cr, which is near its Néel point.", "A mean coefficient is over the directions, and at one temperature unless a range is named. The bulk moduli are Reuss's bound. Those at 0 and 300 K are the static lattice's at those temperatures' volumes, so they have only the softening that comes from swelling. The modes are grouped by frequency, and their Grüneisen parameters are weighted by heat capacity. Those, the thermal pressures and any compliances are at the volume of 0 K with zero-point motion, and the mean coefficient is the thermal pressure over three times the modulus there.", "Wavevectors q are in the reciprocal axes of the conventional cell.", "The remaining notes are on the crystal's structure and ground state.", "r²SCAN puts the magnetic metals Cr, Fe and Co too low in energy beside many of their compounds, so one that has been made can seem unstable, most of all where that element is among its competing phases.", "r²SCAN can give a metal moments that are too large, or that the real one lacks, and can choose the wrong order."], "values": {"mean_linear_expansion_at_300_K_1e-6_per_K": 13.1, "mean_linear_expansion_by_temperature_1e-6_per_K": {"100 K": 9.5, "200 K": 12.4, "300 K": 13.1, "400 K": 13.4, "500 K": 13.5, "700 K": 13.6, "1000 K": 13.8, "1300 K": 13.8}, "mean_linear_expansion_from_300_to_1000_K_1e-6_per_K": 13.6, "fully_quasi_harmonic_expansion_at_300_K_1e-6_per_K": 14.5, "electrons_part_of_expansion_1e-6_per_K": 0.1, "mean_gruneisen_parameter_at_300_K": 2.57, "mean_frequency_by_third_of_the_modes_cm-1": {"lowest": 95, "middle": 148, "highest": 198}, "gruneisen_parameter_by_third_of_the_modes": {"lowest": 2.7, "middle": 2.6, "highest": 2.5}, "part_of_mean_expansion_by_third_of_the_modes_1e-6_per_K": {"lowest": 4.6, "middle": 4.3, "highest": 4.1}, "thermal_pressure_at_300_K_MPa_per_K": 7.2, "zero_point_swelling_percent_of_volume": 0.42, "volume_at_300_K_Å3_per_atom": 14.57, "density_at_300_K_g_per_cm3": 10.69, "static_bulk_modulus_GPa": 186, "bulk_modulus_at_0_K_GPa": 183, "bulk_modulus_at_300_K_GPa": 176, "heat_capacity_at_constant_pressure_at_300_K_J_per_K_mol_atoms": 25.0, "specific_heat_at_300_K_J_per_g_K": 0.266, "electrons_part_of_heat_capacity_J_per_K_mol_atoms": 0.4, "calculated_wavevectors": [{"at": "q = (1/4, 0, 0)", "percent_of_zone": 25.0, "modes_as_cm-1_and_gruneisen_parameter": [[61, 2.2], [61, 2.2], [95, 2.4], [131, 2.5], [131, 2.5], [131, 2.6], [153, 3.2], [153, 3.2], [169, 2.5], [209, 2.43], [210, 2.4], [210, 2.4]]}, {"at": "q = (1/2, 1/4, 0)", "percent_of_zone": 50.0, "modes_as_cm-1_and_gruneisen_parameter": [[77, 3.1], [103, 2.2], [114, 2.6], [128, 2.5], [130, 2.2], [160, 2.0], [164, 3.0], [168, 3.1], [181, 2.54], [185, 2.72], [193, 2.28], [213, 2.25]]}, {"at": "q = (1/2, 1/2, 1/4)", "percent_of_zone": 25.0, "modes_as_cm-1_and_gruneisen_parameter": [[39, 5.4], [81, 3.0], [81, 3.0], [125, 1.8], [133, 2.3], [133, 2.3], [143, 2.5], [150, 2.0], [190, 3.06], [190, 3.06], [200, 2.74], [242, 2.29]]}]}, "measured": ["The measured bulk modulus is 188 GPa, with its pressure derivative fixed at 4, at 300 K, by neutron diffraction under pressure, on a single crystal (Ridley et al., Journal of Applied Physics, 2019).", "Measured: bulk modulus 183 GPa (atomically ordered cubic (Cu3Au type), high-pressure powder neutron diffraction)."], "structure": {"cell": {"a": 3.861}, "sites": [["Fe", "1a", 0, 0, 0], ["Pd", "3c", 0, 0.5, 0.5]], "relaxed_in": "r²SCAN", "starting_structure": "a calculated one from the Materials Project"}, "ground_state": {"method": "r²SCAN", "program": "dft", "energy_above_hull_meV_per_atom": 2, "magnetic_order": "ferromagnetic"}, "notes_on_the_results": {"notes": ["The wavevectors were chosen by the learned potential PET-OMat, which gives 16.0 × 10⁻⁶/K for the mean coefficient at 300 K, on a structure that the potential relaxed and DFT didn't. In our tests such a set typically missed a denser one's mean coefficient by 1%, and one time in ten by 4%.", "No mode at these wavevectors has a negative Grüneisen parameter.", "In DFT the crystal has no imaginary mode at the wavevectors that were calculated for these numbers, near the volume that zero-point motion gives it. The electrons are smeared by 0.25 eV, which can hide an instability that comes from states near the Fermi level. The crystal is stable throughout the zone in the learned potential PET-OMat, on a structure that the potential relaxed and DFT didn't.", "A separate calculation of its harmonic spectrum, by frozen waves, found no imaginary mode at its own wavevectors."]}, "run_times": {"this_property": ["The learned potential PET-OMat, relaxation, and quasi-harmonic phonons in supercells (4-atom unit cell): 22 s on 4 vCPUs (AMD EPYC).", "r²SCAN single point, 6 runs (4 atoms, 2,916 k-points, spin-polarised): 15 to 18 s each on 4 vCPUs (AMD EPYC), summing to 97 s.", "r²SCAN single point, 12 runs (16 atoms, spin-polarised): from 43 s (140 k-points) to 61 s (144 k-points, 525 eV cutoff) on 16 vCPUs (AMD EPYC), summing to 9.9 min.", "Together these used 2.8 vCPU-hours."]}}